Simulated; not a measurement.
{"formula": "V5Fe4Ru", "space_group": "P4/mmm", "property": "optical response and colour of a metal", "method": {"name": "r²SCAN", "program": "dft", "known_error": "In our tests on 21 metals, its reflectance near 633 nm missed the measured one by 4 percentage points in the median, but by 19 to 28 in copper, TiN and AuAl₂, and in an earlier test by 38 in VN."}, "notes": ["The spectrum is that of independent particles, without local fields or spin–orbit coupling. The free electrons' damping isn't calculated, but taken as 0.1 eV. The transitions between bands are smeared by 0.1 eV, and their lifetimes, which would smooth peaks and dips, are left out.", "A reflectance is a flat surface's at normal incidence, and the colour is that of its mirror reflection in daylight. They and ε are means over polarisations. The film is free-standing and has that mean ε, and the sunlight is AM1.5G. The sphere is far smaller than the wavelength, and a value for a range is a mean over photon energy. The dip is the lowest clear local minimum from 390 to 750 nm, and its place is only rough.", "These are the figures of the magnetic order that is given, and can change much with that order. The plasma energy and colour can be far off if the moments are false.", "The lowest plasmon is taken as the first energy at which ε₁ rises through zero with an ε₂ under 2, or under 5 if that zero is sharp. The strongest peak of energy loss can lie far higher. Over 8 eV ε₁ often grazes zero, so the plasmon can be many eV wide, and another zero could have counted. Its energy hasn't been tested against measurement.", "The remaining notes are on the crystal's structure and ground state.", "r²SCAN puts the magnetic metals Cr, Fe and Co too low in energy beside many of their compounds, so one that has been made can seem unstable, most of all where that element is among its competing phases.", "r²SCAN can give a metal moments that are too large, or that the real one lacks, and can choose the wrong order."], "values": {"unscreened_plasma_energy_of_free_electrons_eV": 4.69, "least_unscreened_plasma_energy_over_polarisations_eV": 3.87, "polarisation_of_plasmon_and_onset": "across c", "lowest_plasmon_eV": 15.22, "interband_onset_eV": null, "reflectance_percent": {"450 nm": 54, "550 nm": 50, "633 nm": 51, "650 nm": 51}, "permittivity_at_633_nm": {"ε1": 5.5, "ε2": 21}, "dip_in_reflectance": {"wavelength_nm": 540, "reflectance_percent": 50}, "interband_ε2": {"0.5 eV": 74, "0.75 eV": 35, "1 eV": 27, "1.25 eV": 27, "1.5 eV": 25, "2 eV": 20, "3 eV": 26, "5 eV": 9.7}, "colour_CIELAB": {"L*": 76, "a*": 1, "b*": -3, "C*": 3}, "sunlight_absorbed_by_an_opaque_piece_percent": 41, "daylight_through_a_10_nm_film_percent": 21, "width_of_hyperbolic_range_eV": 0.0, "absorption_of_a_small_sphere_in_water_um2_per_um3": {"400 to 700 nm": 9.5, "700 to 1350 nm": 5.4}, "mean_interband_ε2_from_800_to_2500_nm": 33}, "structure": {"cell": {"a": 2.941, "c": 14.732}, "sites": [["V", "1a", 0, 0, 0], ["V", "2g", 0, 0, 0.1987], ["V", "2g", 0, 0, 0.3956], ["Fe", "2h", 0.5, 0.5, 0.0997], ["Fe", "2h", 0.5, 0.5, 0.299], ["Ru", "1d", 0.5, 0.5, 0.5]], "relaxed_in": "r²SCAN", "starting_structure": "a calculated one from the Alexandria database"}, "ground_state": {"method": "r²SCAN", "program": "dft", "energy_above_hull_meV_per_atom": 104, "magnetic_order": "ferrimagnetic"}, "notes_on_the_results": {"notes": ["The free electrons' plasma energy is 4.69 eV (5.1 across c and 3.9 along c). The plasmon is given for light polarised across c, where the crystal conducts best. That polarisation's ε₁ first rises through zero at 1.32 eV, but with an ε₂ of 27 that is too damped to count as a plasmon. The lowest zero that is sharp, or has little loss, is the plasmon at 15.22 eV.", "Up to 8 eV, the mean ε₂ of the transitions between bands has local peaks of 28 at 3.3 eV and 5.5 at 7.2 eV. For light polarised across c, the ε₂ of the transitions between bands is already over 1 at 0.3 eV, the lowest energy that is looked at, so no onset is given. A clear window, in which it stays under 1 just above the plasmon, is looked for only where the plasmon lies under 5 eV.", "The absorption of a small sphere of it in water has no strong, clear peak between 0.5 and 5 eV, but rises to 44 μm² per μm³ by 5 eV. The sphere's plasmon needs ε₁ near −3.5 and a small ε₂.", "From 1.33 eV to 1.40 eV, ε₁ is negative for one polarisation and positive for another, and that is the widest of several such stretches. But to count as hyperbolic it has to be larger in size than ε₂ in both, and no such range is 0.05 eV wide. Within that stretch it comes nearest at 1.36 eV, where ε is 0.08 + 27i across c and −3.7 + 28i along c."]}, "run_times": {"this_property": ["r²SCAN single point with independent-particle optics (10 atoms, 676 k-points, 338-point k-mesh for the optics, 168 bands, k·p interpolation between the k-points, spin-polarised): 5.9 min on 4 vCPUs (Intel Xeon)."]}}